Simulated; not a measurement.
{"formula": "Mg2TeSe", "space_group": "P4/mmm", "property": "relaxed structure and formation energy", "method": {"name": "r²SCAN", "program": "dft", "known_error": "On compounds other than oxides and halides in our tests, it missed measured formation enthalpies by 0.06 eV per atom and volumes by 1.6% on average. Its competing phases and elements may have used any of our builds. Put on one zero, their energies agreed within 0.13 meV per atom in nine of ten, but about one magnetic run in fifty ended in another state."}, "notes": ["A learned potential took the relaxation's first steps, and DFT finished it. No distortion of lower symmetry was looked for, except any that an order of spins or orbitals brings, so the crystal may be unstable against one.", "The values with spin–orbit coupling rest on a further run, with no atom moved. All the others leave it out.", "The hull is built from a list of measured and predicted phases of these elements, in the same method. Most of those were relaxed by a learned potential and then loosely by DFT, which in a few left the potential's cell as it was.", "A label such as Mg1 counts that element's sites, in the structure's order.", "The formation energy is relative to hcp Mg, trigonal Te and trigonal Se.", "The gap in r²SCAN is typically 20 to 30% too narrow, by our tests.", "With spin–orbit coupling a gap in r²SCAN is usually too narrow, so it needn't be nearer the real one than the gap without."], "values": {"formation_energy_eV_per_atom": -1.168, "energy_above_hull_meV_per_atom": 99, "cohesive_energy_eV_per_atom": 3.22, "band_gap_eV": 1.31, "gap_is_direct": false, "least_direct_gap_eV": 1.55, "density_g_per_cm3": 4.5, "volume_Å3_per_atom": 23.53, "magnetic_order": "none", "formation_energy_with_spin_orbit_eV_per_atom": -1.163, "band_gap_with_spin_orbit_eV": 1.09, "least_direct_gap_with_spin_orbit_eV": 1.33, "dimensions_of_bonding": 3, "is_polar": false, "nearest_neighbours_Å": {"Mg–Se": 2.86, "Mg–Te": 2.86}, "neighbours": {"Mg1": "2 Te at 2.86 Å and 4 Se at 2.87 Å [MgTe₂Se₄ octahedron]", "Mg2": "2 Se at 2.86 Å and 4 Te at 2.87 Å [MgSe₂Te₄ octahedron]", "Te": "6 Mg (2 at 2.86 and 4 at 2.87 Å)", "Se": "6 Mg (2 at 2.86 and 4 at 2.87 Å)"}, "lowest_mixture_of_other_formulas": [{"formula": "MgSe", "space_group": "P6_3mc", "share_of_atoms": 0.5, "formation_energy_eV_per_atom": -1.473, "structure_is_from": "the Materials Project"}, {"formula": "MgTe", "space_group": "P6_3mc", "share_of_atoms": 0.5, "formation_energy_eV_per_atom": -1.061, "structure_is_from": "the Materials Project"}], "energy_above_that_mixture_meV_per_atom": 99}, "structure": {"cell": {"a": 4.057, "c": 5.717}, "sites": [["Mg", "1a", 0, 0, 0], ["Mg", "1d", 0.5, 0.5, 0.5], ["Te", "1b", 0, 0, 0.5], ["Se", "1c", 0.5, 0.5, 0]], "relaxed_in": "r²SCAN", "before_relaxation": {"source": "a calculated one from the Alexandria database", "space_group": "P4/mmm", "cell": {"a": 4.081, "c": 5.75}, "sites": [["Mg", "1a", 0, 0, 0], ["Mg", "1d", 0.5, 0.5, 0.5], ["Te", "1b", 0, 0, 0.5], ["Se", "1c", 0.5, 0.5, 0]]}}, "notes_on_the_results": {"notes": ["Through its 2 Te and 4 Se, Mg1 shares edges with 12 Mg, and corners with 6 Mg (Mg–Te/Se–Mg 180°). Through its 4 Te and 2 Se, Mg2 shares edges with 12 Mg, and corners with 6 Mg (Mg–Se/Te–Mg 180°).", "Another structure of this formula, one from Alexandria in space group I-42d, lies 84 meV per atom below the crystal. That structure has a formation energy of −1.253 eV per atom and 29.8 Å³ per atom, and is listed with 8 atoms in its primitive cell. On its own mesh of k-points, that structure's gap is 3.0 eV in r²SCAN.", "The MgSe in the mixture lies 11 meV per atom below a measured form, which is in space group Fm-3m (COD 9008673).", "No moments survive from a start with parallel spins.", "The band gap is indirect, from Γ to M. The least direct gap lies at Γ."]}, "run_times": {"relaxation_and_ground_state": ["The learned potential PET-MAD, first guess at the structure, which DFT may not use (4 atoms): 10 s on 4 vCPUs (AMD EPYC).", "r²SCAN single point, 3 runs (4 atoms): from 4 s (64 k-points) to 6 s (392 k-points) on 4 vCPUs (AMD EPYC), summing to 16 s.", "r²SCAN relaxation (4 atoms, 96 k-points, 4 steps): 6 s on 4 vCPUs (AMD EPYC).", "r²SCAN single point with band energies, 2 runs (4 atoms, 96 k-points): 5 s (bands at 6 k-points) and 6 s (bands at 78 k-points) on 4 vCPUs (AMD EPYC).", "r²SCAN+SOC single point with band energies (4 atoms, 64 k-points, bands at 11 k-points): 6 s on 4 vCPUs (AMD EPYC).", "r²SCAN+SOC single point with band energies (4 atoms, 64 k-points, with a search for the band edges over many further k-points): 5 s on 16 vCPUs (AMD EPYC).", "Together these used 4.6 vCPU-minutes."]}}